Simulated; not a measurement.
{"formula": "C16H20N2", "space_group": "P2_1/c", "property": "relaxed structure and formation energy", "method": {"name": "r²SCAN+rVV10", "program": "dft", "known_error": "On molecular and organic crystals with hydrogen in our tests, none with a Hubbard U, it put 14 formation energies 0.1 eV per atom below their measured enthalpies, and made volumes 5% too small, on average. Its competing phases and elements may have used any of our builds. Put on one zero, their energies agreed within 0.13 meV per atom in nine of ten, but about one magnetic run in fifty ended in another state."}, "notes": ["The hull is built from a list of measured and predicted phases of these elements, in the same method. Most of those were relaxed by a learned potential and then loosely by DFT, which in a few left the potential's cell as it was.", "The formation energy leaves out zero-point energy, which matters with so much hydrogen.", "The cohesive energy is relative to free atoms, and not to free molecules.", "An organic compound can lie far above the hull and still keep, since its bonds change only over high barriers.", "The groups are judged by their atoms' distances, and leave out bonds to metals.", "A label such as C1 counts that element's sites, in the structure's order.", "The formation energy is relative to graphite, H₂ molecules and N₂ molecules.", "Our list of phases has no other structure of this formula, so none was compared.", "In a crystal of molecules, the gap in r²SCAN+rVV10 was typically 35 to 45% narrower than by G₀W₀ in our tests."], "values": {"formation_energy_eV_per_atom": -0.05, "energy_above_hull_meV_per_atom": 145, "cohesive_energy_eV_per_atom": 4.78, "band_gap_eV": 3.0, "gap_is_direct": true, "least_direct_gap_eV": 3.0, "density_g_per_cm3": 1.25, "volume_Å3_per_atom": 8.38, "magnetic_order": "none", "covalent_groups_of_non_metals_per_formula_unit": {"C16H20N2": 1}, "dimensions_of_bonding": 0, "is_polar": false, "nearest_neighbours_Å": {"C–H": 1.08, "C–N": 1.37}, "neighbours": {"C1, C2, C3, C4 and C5": "1 H at 1.08 to 1.09 Å and 2 C at 1.39 to 1.41 Å (C–C–C 118 to 121°)", "C6": "1 N at 1.37 Å and 2 C at 1.41 Å", "C7": "3 H (1 at 1.09 and 2 at 1.10 Å) and 1 N at 1.45 Å", "C8": "2 H at 1.09 and 1.10 Å (107° apart), 1 N at 1.45 Å and 1 C at 1.54 Å (N–C–C 113°)", "H1, H2, H3, H4, H5, H6, H7, H8, H9 and H10": "1 C at 1.08 to 1.10 Å", "N": "3 C (1 at 1.37 and 2 at 1.45 Å)"}, "lowest_mixture_of_other_formulas": [{"formula": "CH4", "space_group": "I-43m", "share_of_atoms": 0.461, "formation_energy_eV_per_atom": -0.258, "structure_is_from": "the Materials Project"}, {"formula": "C", "share_of_atoms": 0.329}, {"formula": "NH3", "space_group": "P2_13", "share_of_atoms": 0.21, "formation_energy_eV_per_atom": -0.365, "structure_is_from": "the Materials Project"}], "energy_above_that_mixture_meV_per_atom": 145}, "structure": {"cell": {"a": 6.262, "b": 9.928, "c": 10.252, "beta": 91.95}, "sites": [["C", "4e", 0.0376, 0.1864, 0.2878], ["C", "4e", 0.0444, 0.1947, 0.1524], ["C", "4e", 0.1073, 0.6236, 0.422], ["C", "4e", 0.1146, 0.6087, 0.152], ["C", "4e", 0.2614, 0.5458, 0.3639], ["C", "4e", 0.2686, 0.5356, 0.2268], ["C", "4e", 0.4109, 0.6036, 0.7489], ["C", "4e", 0.4331, 0.0559, 0.5305], ["H", "4e", 0.1053, 0.6274, 0.5275], ["H", "4e", 0.1518, 0.2432, 0.3479], ["H", "4e", 0.1162, 0.6076, 0.0464], ["H", "4e", 0.1645, 0.2557, 0.1071], ["H", "4e", 0.2732, 0.0557, 0.4847], ["H", "4e", 0.3207, 0.5276, 0.6924], ["H", "4e", 0.3005, 0.6556, 0.8112], ["H", "4e", 0.3744, 0.0096, 0.9253], ["H", "4e", 0.4738, 0.678, 0.681], ["H", "4e", 0.5044, 0.1538, 0.509], ["N", "4e", 0.4204, 0.0432, 0.6705]], "relaxed_in": "r²SCAN+rVV10", "before_relaxation": {"source": "a measured one from the Crystallography Open Database", "space_group": "P2_1/c", "cell": {"a": 6.374, "b": 10.302, "c": 10.447, "beta": 91.43}, "sites": [["C", "4e", 0.0211, 0.1835, 0.2896], ["C", "4e", 0.0295, 0.1897, 0.1589], ["C", "4e", 0.1123, 0.62, 0.412], ["C", "4e", 0.126, 0.6087, 0.151], ["C", "4e", 0.2611, 0.5442, 0.3555], ["C", "4e", 0.271, 0.5361, 0.2223], ["C", "4e", 0.4211, 0.6036, 0.7567], ["C", "4e", 0.4324, 0.0521, 0.5291], ["H", "4e", 0.109, 0.616, 0.509], ["H", "4e", 0.123, 0.233, 0.3452], ["H", "4e", 0.129, 0.6093, 0.0583], ["H", "4e", 0.136, 0.245, 0.122], ["H", "4e", 0.292, 0.049, 0.486], ["H", "4e", 0.326, 0.537, 0.707], ["H", "4e", 0.327, 0.646, 0.811], ["H", "4e", 0.358, 0, 0.9076], ["H", "4e", 0.481, 0.664, 0.695], ["H", "4e", 0.495, 0.1412, 0.5093], ["N", "4e", 0.418, 0.0417, 0.6662]]}}, "measured": ["Measured at 291 K: a = 6.374 Å, b = 10.302 Å, c = 10.447 Å and β = 91.43° (Lennartson et al., Acta Crystallographica E, 2005; COD 2206685). The relaxed volume is 7.1% smaller. In the measured cell, the relaxed fractional coordinates put every atom but H within 0.13 Å of its measured place, and every H within 0.27 Å. A measured place of H is often rough, above all where it was found with X-rays, which hardly see H and put it too near the atom that it is bonded to."], "notes_on_the_results": {"notes": ["DFT reaches this structure both by itself and after a learned potential has taken the relaxation's first steps. No distortion of lower symmetry was looked for, except any that an order of spins or orbitals brings, so the crystal may be unstable against one.", "Its volume ends 7% smaller than in the measured structure from which it began. The calculation leaves out thermal and zero-point expansion.", "The strongest bonds, judged by their lengths, form separate C₁₆H₂₀N₂ groups, and the shortest contact between those is H–H at 2.17 Å. Between atoms other than H it is C–C at 3.25 Å.", "No moments survive from a start with parallel spins.", "The band gap is direct, at the zone-boundary point k = (0.5, 0, 0). Here k is in the reciprocal axes of the conventional cell."]}, "run_times": {"relaxation_and_ground_state": ["The learned potential PET-MAD, first guess at the structure, which DFT may not use (76 atoms): 61 s on 4 vCPUs (AMD EPYC).", "r²SCAN+rVV10 single point, 2 runs (76 atoms, 16 k-points, spin-polarised): 13 to 14 s each on 16 vCPUs (AMD EPYC).", "r²SCAN+rVV10 relaxation, 4 runs (76 atoms): from 14 s (12 k-points, 7 steps) to 38 s (16 k-points, 20 steps) on 16 vCPUs (AMD EPYC), summing to 86 s.", "r²SCAN+rVV10 single point with band energies, 2 runs (76 atoms, 16 k-points): 15 s (bands at 37 k-points) and 22 s (bands at 69 k-points) on 16 vCPUs (AMD EPYC).", "Together these used 44 vCPU-minutes."]}}